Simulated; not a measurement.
{"formula": "Ta4W3Fe", "space_group": "Pmmm", "property": "magnetic ground state among collinear orders", "method": {"name": "r²SCAN", "program": "dft", "known_error": "On metals of V to Ni other than oxides and halides in our tests, it told rightly whether a magnet has a net moment or is an antiferromagnet in 82 of 96, made strong magnets' net moments 14% too large on average, and gave moments to 13 of 22 that have no magnetic order. Its competing phases and elements may have used any of our builds. Put on one zero, their energies agreed within 0.13 meV per atom in nine of ten, but about one magnetic run in fifty ended in another state."}, "notes": ["The moments are spins alone, and a site's is that within a sphere whose radius is about 0.4 of its atom's shortest bond.", "A label such as Ta2 counts that element's sites, in the structure's order.", "The values with spin–orbit coupling rest on a further run, with no atom moved and the spins started along c. All the others leave it out.", "r²SCAN puts the magnetic metals Cr, Fe and Co too low in energy beside many of their compounds, so one that has been made can seem unstable, most of all where that element is among its competing phases.", "Plain r²SCAN's moments in the antiferromagnetic metals that we tested were about right where the measured ones are large, but 1 to 2 μB too high where those are about 2 μB or less. Plain r²SCAN also gives moments, small or large, to many metals that have no magnetic order."], "caution": "Some of these results are doubtful; see the notes after them.", "values": {"magnetic_order": "antiferromagnetic", "kind_of_order_is_decided_in_this_method": true, "net_moment_μB_per_formula_unit": 0.0, "site_moments_μB": {"Ta2": [0.21, -0.21], "Ta3": [0.13, -0.13], "Fe": [1.59, -1.59]}, "with_spin_orbit": {"sizes_of_spin_moments_μB": {"Ta": {"from": 0.0, "to": 0.21}, "Fe": 1.6}}, "without_it_on_the_same_k_points": {"sizes_of_spin_moments_μB": {"Ta": {"from": 0.0, "to": 0.21}, "Fe": 1.57}}, "list_of_orders": [{"order": "the ground state's order (spins opposed in none of the Fe–Fe pairs at 3.20 Å, none at 4.51 Å and all at 8.99 Å)", "energy_meV_per_magnetic_atom": -14.0}, {"order": "spins opposed in none of the Fe–Fe pairs at 3.20 Å, all at 4.51 Å and all at 8.99 Å", "energy_meV_per_magnetic_atom": -6.6}, {"order": "spins opposed in none of the Fe–Fe pairs at 3.20 Å, all at 4.51 Å and none at 8.99 Å", "energy_meV_per_magnetic_atom": -3.6}, {"order": "parallel spins", "energy_meV_per_magnetic_atom": 0}, {"order": "spins opposed in all of the Fe–Fe pairs at 3.20 Å, all at 4.51 Å and all at 8.99 Å", "energy_meV_per_magnetic_atom": 49}]}, "structure": {"cell": {"a": 3.209, "b": 4.514, "c": 8.974}, "sites": [["Ta", "1a", 0, 0, 0], ["Ta", "1c", 0, 0, 0.5], ["Ta", "2r", 0, 0.5, 0.2578], ["W", "1f", 0.5, 0.5, 0], ["W", "2s", 0.5, 0, 0.2544], ["Fe", "1h", 0.5, 0.5, 0.5]], "relaxed_in": "r²SCAN", "starting_structure": "a calculated one from the Alexandria database"}, "ground_state": {"method": "r²SCAN", "program": "dft", "energy_above_hull_meV_per_atom": 42}, "notes_on_the_results": {"notes": ["By their coarse meshes of k-points, the list's energies can be several meV off.", "Spins are parallel out to 7.85 Å, and opposed in all of the Fe–Fe pairs at 8.97 Å and in none at 9.03 Å. The spins form alternating (001) layers, 9.0 Å apart.", "This is the lowest state found from 15 collinear starts. The list's distances and energies, per Fe, are from rougher runs with fewer k-points, on the structure relaxed from parallel spins. With the two compared states relaxed and with the full k-points, this state lies 21 meV per Fe below parallel spins. The list leaves out further states, from +41 up."]}}